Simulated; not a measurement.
{"formula": "Ti4Cr9", "space_group": "R-3m", "property": "plasma frequency and Fermi velocity", "method": {"name": "r²SCAN", "program": "The DFT code and BoltzTraP2 26.3.1", "known_error": "In our tests on 28 metals, its plasma frequencies missed the measured ones by 13% in the median and were mostly too high, most of all in the magnets Fe and FeSn, at 1.7 and 2.6 times the measured."}, "notes": ["BoltzTraP2 interpolated the bands from 1456 irreducible k-points. The sums over the Fermi surface are at 300 K, without spin–orbit coupling. The plasma frequency is Drude's, unscreened. All electrons are taken to have one mean free path λ, which isn't calculated. Correlations that make electrons heavier are left out.", "These are the figures of the magnetic order that is given, and can change much with that order.", "The remaining notes are on the crystal's structure and ground state.", "r²SCAN puts the magnetic metals Cr, Fe and Co too low in energy beside many of their compounds, so one that has been made can seem unstable, most of all where that element is among its competing phases.", "r²SCAN can give a metal moments that are too large, or that the real one lacks, and can choose the wrong order."], "values": {"plasma_frequency_eV": 2.82, "rms_fermi_velocity_1e5_m_per_s": 2.64, "resistivity_times_mean_free_path_1e-16_ohm_m2": 19.3, "lowest_plasma_frequency_eV": 1.74, "highest_plasma_frequency_eV": 3.23, "resistivity_times_mean_free_path_along_best_axis_1e-16_ohm_m2": 15.5, "resistivity_times_mean_free_path_along_worst_axis_1e-16_ohm_m2": 37.8}, "structure": {"cell": {"a": 4.751, "c": 26.389}, "sites": [["Ti", "6c", 0, 0, 0.1682], ["Ti", "6c", 0, 0, 0.3518], ["Cr", "3a", 0, 0, 0], ["Cr", "6c", 0, 0, 0.4563], ["Cr", "18h", 0.1654, 0.8346, 0.7429]], "relaxed_in": "r²SCAN", "starting_structure": "a calculated one from the Open Quantum Materials Database"}, "ground_state": {"method": "r²SCAN", "program": "dft", "energy_above_hull_meV_per_atom": 156, "magnetic_order": "antiferromagnetic"}, "notes_on_the_results": {"notes": ["The plasma frequency is 3.23 eV in the ab plane and 1.74 along c, with a root mean square of 2.82. On their own k-mesh, these sums have 0.58 states per eV and atom at the Fermi level.", "The resistivity times λ is 15.5 × 10⁻¹⁶ Ω m² in the ab plane and 37.8 along c, with a harmonic mean of 19.3."]}, "run_times": {"this_property": ["r²SCAN single point with band energies, 19 runs (26 atoms, 289 k-points, spin-polarised): from 38 s (bands at 30 k-points) to 3.6 min (bands at 257 k-points) on 16 vCPUs, summing to 34 min.", "BoltzTraP2, band interpolation and Boltzmann transport, 5 runs (26 atoms, 42 bands): from 9 s (30 irreducible k-points) to 29 s (1,456 irreducible k-points) on 4 vCPUs (AMD EPYC), summing to 73 s.", "Together these used 9.2 vCPU-hours."]}}